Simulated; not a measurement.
{"formula": "Ni2Rh2Zn3", "space_group": "C2/m", "property": "relaxed structure and formation energy", "method": {"name": "r²SCAN", "program": "dft", "known_error": "On alloys and other crystals with few anions or none in our tests, it missed measured formation enthalpies by 0.05 eV per atom and volumes by 1.5% on average. Its competing phases and elements may have used any of our builds. Put on one zero, their energies agreed within 0.13 meV per atom in nine of ten, but about one magnetic run in fifty ended in another state."}, "notes": ["A learned potential took the relaxation's first steps, and DFT finished it. No distortion of lower symmetry was looked for, except any that an order of spins or orbitals brings, so the crystal may be unstable against one.", "The hull is built from a list of measured and predicted phases of these elements, in the same method. Most of those were relaxed by a learned potential and then loosely by DFT, which in a few left the potential's cell as it was.", "In our tests the cohesive energies of 22 transition metals missed by 0.4 eV per atom on average, and a compound carries its elements' errors in proportion.", "The states at the Fermi level are averaged over about 0.1 eV.", "A label such as Zn1 counts that element's sites, in the structure's order.", "The formation energy is relative to ferromagnetic fcc Ni, fcc Rh and hcp Zn.", "Our list of phases has no other structure of this formula, so none was compared."], "values": {"formation_energy_eV_per_atom": -0.228, "energy_above_hull_meV_per_atom": 109, "cohesive_energy_eV_per_atom": 3.74, "band_gap_eV": 0.0, "states_at_fermi_level_per_eV_per_atom": 0.61, "unenhanced_sommerfeld_coefficient_mJ_per_K2_per_mol_of_atoms": 1.45, "density_g_per_cm3": 9.82, "volume_Å3_per_atom": 12.55, "magnetic_order": "none", "dimensions_of_bonding": 3, "is_polar": false, "nearest_neighbours_Å": {"Ni–Ni": 2.45, "Ni–Zn": 2.48, "Ni–Rh": 2.51, "Rh–Zn": 2.55}, "neighbours": {"Ni": "3 Ni (1 at 2.45 and 2 at 2.62 Å), 6 Zn (1 at 2.48, 1 at 2.58 and 4 at 2.61 Å) and 3 Rh (1 at 2.51 and 2 at 2.66 Å) [cuboctahedron]", "Rh": "3 Ni (1 at 2.51 and 2 at 2.66 Å), 7 Zn at 2.55 to 2.66 Å and 2 Rh at 2.86 Å [cuboctahedron]", "Zn1": "6 Rh (4 at 2.55 and 2 at 2.66 Å), 2 Ni at 2.58 Å and 4 Zn at 2.78 Å [cuboctahedron]", "Zn2": "5 Ni (1 at 2.48 and 4 at 2.61 Å), 3 Zn (1 at 2.52 and 2 at 2.78 Å) and 4 Rh (1 at 2.55, 2 at 2.57 and 1 at 2.64 Å) [cuboctahedron]"}, "lowest_mixture_of_other_formulas": [{"formula": "NiRh2Zn3", "space_group": "P-3m1", "share_of_atoms": 0.857, "formation_energy_eV_per_atom": -0.393, "structure_is_from": "Alexandria"}, {"formula": "Ni", "share_of_atoms": 0.143}], "energy_above_that_mixture_meV_per_atom": 109}, "structure": {"cell": {"a": 7.822, "b": 3.86, "c": 5.946, "beta": 101.82}, "sites": [["Ni", "4i", 0.138, 0, 0.4331], ["Rh", "4i", 0.2966, 0, 0.8457], ["Zn", "2a", 0, 0, 0], ["Zn", "4i", 0.416, 0, 0.2948]], "relaxed_in": "r²SCAN", "before_relaxation": {"source": "a calculated one from the Alexandria database", "space_group": "C2/m", "cell": {"a": 7.978, "b": 3.894, "c": 6.022, "beta": 101.28}, "sites": [["Ni", "4i", 0.1389, 0, 0.4338], ["Rh", "4i", 0.2961, 0, 0.8453], ["Zn", "2a", 0, 0, 0], ["Zn", "4i", 0.4165, 0, 0.2944]]}}, "notes_on_the_results": {"notes": ["No lower state came from starting with parallel or opposed spins."]}, "run_times": {"relaxation_and_ground_state": ["The learned potential PET-OMat, first guess at the structure, which DFT may not use (7 atoms): 8 s on 4 vCPUs (Intel Xeon).", "r²SCAN single point, 7 runs (7 atoms): from 9 s (400 k-points, light settings) to 52 s (400 k-points, spin-polarised, light settings) on 4 vCPUs, summing to 3.5 min.", "r²SCAN single point, 5 runs: from 8 s (7 atoms, 1,200 k-points) to 19 s (14 atoms, 200 k-points, spin-polarised, light settings) on 16 vCPUs, summing to 74 s.", "r²SCAN relaxation (7 atoms, 480 k-points, 7 steps): 10 s on 16 vCPUs (AMD EPYC).", "r²SCAN single point with band energies (7 atoms, 576 k-points, bands at 642 k-points): 18 s on 16 vCPUs (Intel Xeon).", "Together these used 42 vCPU-minutes."]}}